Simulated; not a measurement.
{"material": "amorphous SiO₂/largely crystalline HfO₂ with an oxide layer of 75% Sc and 25% C", "family": "dipole layers between amorphous silica and largely crystalline hafnia", "design": {"dopant": "Sc", "codopant": "C", "share": 25}, "added_cations_1e14_per_cm2": {"C": 1.81, "Sc": 5.44}, "method": "Learned potentials made this structure. NEP89 quenched the two films, and PET-MAD relaxed them, and then, with every mass set to 25 u, melted the middle of the stack at 5000 K, held it at 3200 K for 4.5 ps, cooled it to 1400 K in 9 ps and then to 100 K, and relaxed it. r²SCAN at 500 eV (PAW, Γ point, dipole correction) then relaxed it for up to 12 steps, towards 0.12 eV/Å. Atoms tagged 0 stayed where the potentials put them, and those tagged 2 moved as one body. The undoped stacks' and crystalline oxides' values were calculated beforehand in the DFT code, with the same PAW files. A threshold shift is the vacuum step of a blank, which is the same stack with a layer of HfO₂, less this stack's. In trials with C alone, no chain of bonds joined the silica to the hafnia in 12 of 16 cells. The shift of such a cell is that of two separate faces with the oxide between them, and not of a bonded gate stack. About half of the carbon was free CO₂.", "check_against_measurements": "This method missed its check: for six elements, differences between mean shifts were 0.32 V off, where 0.25 was allowed and predicting no change gives 0.44. That supports a large change's direction, and not its size. The other quantities are unchecked. No measured shift was compared for C. Measured with Sc alone, in other stacks: −0.05 V for a whole film of its oxide, with fixed charge taken out (Adachi et al., ECS Transactions 11(4), 157, 2007).", "limits": "There is no silicon channel, gate metal or fixed charge, and the layer was put at the interface by hand. The potentials have no explicit long-range electrostatics. PET-MAD's energies favour large dipoles more than r²SCAN's do, so it probably exaggerates differences between layers. The slab's free faces can set its gap. The melt's height is fixed by an assumed volume for each oxide, which the added thickness mostly repeats.", "note": "This is one small glass. Its step scatters from glass to glass by 0.6 to 1.2 V, depending on the layer, so only the mean of many is a prediction. A state's shares are as the DFT code divides it among the atoms, and another division would give other shares.", "zero_of_the_shifts": "The blank only adds HfO₂ to HfO₂, which should shift nothing, yet its vacuum step lies 0.26 ± 0.05 V from that of the stack with no layer, for an unknown cause. So the zero of these shifts is unsure by about that much, and those from the blank were mostly more negative than the measured ones. This layer's mean shift is negative from the blank and positive from the stack with no layer, so the calculation doesn't show which way it moves a threshold.", "threshold_shift_of_all_cells_V": {"mean": -0.112, "standard_error": 0.085, "cells": 128, "mean_from_the_stack_with_no_layer": 0.152}, "r2SCAN": {"vacuum_step_hafnia_less_silica_eV": -0.901, "slab_gap_eV": 4.357, "highest_filled_state_shares": {"O": 0.94, "Si": 0.01, "Hf": 0.01, "Sc": 0.04, "C": 0.0}, "lowest_empty_state_shares": {"O": 0.39, "Si": 0.0, "Hf": 0.61, "Sc": 0.0, "C": 0.0}, "threshold_shift_V": -1.004, "largest_force_left_eV_per_angstrom": 0.162, "dopants": {"C": {"effective_coordination_number": 1.99, "oxygen_bond_angstrom": 1.159, "share_of_its_oxygens_on_Si": 0.0, "share_of_its_oxygens_on_Hf": 0.25}, "Sc": {"effective_coordination_number": 4.61, "oxygen_bond_angstrom": 2.06, "share_of_its_oxygens_on_Si": 0.27, "share_of_its_oxygens_on_Hf": 0.69}}, "Si_O_Si_bridges": 44, "oxygens_on_one_Si": 8, "O_O_bonds": 0}, "structure_from_the_learned_potentials": {"cell_angstrom": [10.5, 10.5, 29.0], "elements": "O O O O O Si O Si O O O O Si O Si O Si O Si O O O O Si O Si Si Si O Si O O O Si O Si Si O Si Si O O Si O O Si O Si O O O O O O O Si Si O O O O Si O O O O O O Si O O Si O Hf O O O O Hf Hf O O Hf O O Hf O O Hf O Hf O O O O O Hf O Hf O O O O O O O Hf O O O Hf Hf Hf O O Hf O Hf Hf O O O Hf Hf Hf O O O O O O Hf Hf Hf O O Hf O O O O O O Hf O Sc O Sc Sc C O C O O O O Sc O O O Sc O Sc O O", "tags": "000101110101011001100000000101101110000000101101110011000101111110111101122221211211221121212222121122221221211221121212221111222112111211111212111111111111111111111", "positions_angstrom": [[1.98, 3.914, 7.913], [7.871, 2.614, 8.031], [5.545, 5.747, 6.535], [4.569, 7.312, 9.752], [4.013, 0.08, 5.955], [3.394, 1.404, 11.531], [5.846, 4.362, 10.736], [1.882, 5.404, 11.151], [9.98, 6.447, 5.153], [8.411, 9.439, 15.314], [4.756, 4.007, 8.302], [5.878, 8.962, 13.144], [0.583, 4.335, 8.642], [8.616, 1.536, 10.329], [3.349, 7.791, 10.725], [0.914, 9.46, 8.892], [7.845, 2.907, 6.416], [2.795, 1.727, 13.02], [2.172, 10.339, 9.456], [8.814, 4.104, 5.894], [8.344, 1.584, 5.58], [6.611, 7.559, 8.212], [1.002, 4.284, 5.499], [5.262, 9.753, 6.571], [1.362, 9.98, 6.378], [8.335, 0.04, 6.103], [10.143, 5.045, 5.993], [8.326, 1.565, 11.92], [5.351, 8.254, 5.947], [0.649, 4.846, 14.12], [9.607, 1.12, 12.786], [2.798, 0.661, 8.206], [1.562, 5.165, 12.722], [5.986, 9.956, 11.854], [4.656, 0.384, 11.868], [9.176, 7.733, 5.791], [5.084, 4.227, 6.733], [10.095, 8.07, 7.088], [2.203, 3.553, 6.325], [0.196, 9.522, 7.444], [6.27, 3.27, 6.165], [4.989, 9.603, 8.158], [4.44, 8.332, 13.635], [9.394, 0.018, 7.358], [7.353, 0.269, 12.254], [4.494, 3.93, 9.95], [2.123, 1.965, 6.02], [8.436, 6.475, 13.385], [3.581, 9.506, 14.409], [0.373, 3.254, 14.131], [6.756, 10.362, 6.442], [8.835, 9.25, 5.174], [3.775, 7.829, 12.27], [6.232, 9.212, 10.441], [10.26, 2.956, 8.815], [2.582, 0.539, 6.607], [6.294, 7.138, 6.664], [3.135, 9.258, 10.13], [7.734, 7.048, 5.984], [7.327, 6.754, 14.546], [8.348, 4.143, 10.129], [7.323, 4.304, 11.377], [7.66, 5.595, 12.238], [3.303, 4.826, 10.593], [2.066, 0.875, 10.709], [10.331, 5.324, 7.596], [4.104, 2.448, 10.51], [0.735, 4.858, 10.151], [8.764, 2.799, 9.332], [7.55, 2.939, 12.29], [3.7, 4.014, 5.916], [5.598, 8.437, 9.151], [5.384, 7.55, 20.203], [1.853, 7.366, 22.319], [5.35, 0.683, 23.847], [0.102, 0.997, 22.021], [5.349, 3.49, 23.785], [2.094, 4.529, 18.888], [8.854, 2.116, 22.314], [3.612, 8.327, 16.296], [0.198, 2.092, 18.205], [1.85, 0.684, 23.842], [3.577, 3.257, 19.665], [8.917, 1.796, 16.036], [5.354, 8.744, 23.793], [5.354, 7.368, 22.324], [1.655, 7.841, 16.17], [1.869, 10.151, 19.58], [3.604, 10.032, 23.418], [1.9, 7.7, 20.26], [0.104, 10.034, 23.417], [3.753, 7.252, 18.06], [3.602, 0.998, 22.027], [8.853, 5.931, 23.844], [5.348, 5.93, 23.847], [7.107, 8.776, 21.842], [1.94, 0.924, 17.856], [0.102, 6.25, 22.025], [10.4, 8.786, 16.204], [7.018, 7.551, 18.074], [1.851, 5.93, 23.84], [3.602, 6.251, 22.024], [1.849, 3.491, 23.78], [7.102, 6.251, 22.032], [5.073, 4.534, 19.371], [3.596, 3.52, 21.83], [0.1, 4.78, 23.409], [9.035, 7.274, 16.538], [0.102, 8.771, 21.839], [7.479, 10.104, 17.926], [0.316, 3.526, 19.594], [3.598, 4.78, 23.411], [5.351, 2.116, 22.318], [5.298, 9.959, 19.458], [3.591, 1.973, 18.151], [7.104, 10.034, 23.423], [5.32, 2.23, 20.278], [1.851, 2.115, 22.311], [8.868, 1.014, 18.476], [1.856, 8.742, 23.788], [8.851, 3.492, 23.783], [0.097, 3.522, 21.826], [8.875, 6.493, 18.415], [7.082, 9.02, 19.648], [0.255, 8.932, 19.734], [8.879, 2.552, 20.06], [7.1, 3.525, 21.832], [7.103, 1.001, 22.033], [8.854, 8.743, 23.796], [5.431, 5.244, 16.558], [10.452, 10.119, 17.693], [7.101, 4.781, 23.416], [6.883, 3.391, 19.681], [3.548, 8.817, 19.591], [8.822, 7.592, 20.122], [8.857, 0.684, 23.844], [7.172, 8.099, 15.986], [1.824, 2.312, 20.239], [2.004, 1.195, 15.802], [7.458, 5.153, 18.93], [0.274, 9.893, 14.51], [3.611, 8.774, 21.837], [7.888, 3.827, 15.613], [8.854, 7.37, 22.324], [5.26, 1.358, 15.828], [9.055, 9.679, 13.474], [10.155, 4.95, 18.294], [5.516, 6.274, 18.694], [0.857, 1.416, 14.018], [8.399, 2.821, 15.82], [4.512, 7.22, 14.791], [5.034, 4.682, 15.614], [3.315, 9.87, 17.594], [8.945, 7.887, 12.783], [4.622, 4.101, 14.715], [1.979, 6.973, 10.726], [5.559, 0.507, 17.559], [7.12, 2.099, 18.185], [1.295, 5.242, 15.57], [8.956, 10.18, 19.965], [3.76, 0.999, 14.798], [5.516, 9.13, 16.439], [1.38, 5.913, 17.438], [9.736, 5.646, 13.913], [0.245, 7.526, 18.287]]}, "structure_after_r2SCAN": {"cell_angstrom": [10.5, 10.5, 29.0], "elements": "O O O O O Si O Si O O O O Si O Si O Si O Si O O O O Si O Si Si Si O Si O O O Si O Si Si O Si Si O O Si O O Si O Si O O O O O O O Si Si O O O O Si O O O O O O Si O O Si O Hf O O O O Hf Hf O O Hf O O Hf O O Hf O Hf O O O O O Hf O Hf O O O O O O O Hf O O O Hf Hf Hf O O Hf O Hf Hf O O O Hf Hf Hf O O O O O O Hf Hf Hf O O Hf O O O O O O Hf O Sc O Sc Sc C O C O O O O Sc O O O Sc O Sc O O", "tags": "000101110101011001100000000101101110000000101101110011000101111110111101122221211211221121212222121122221221211221121212221111222112111211111212111111111111111111111", "positions_angstrom": [[1.98, 3.914, 7.913], [7.871, 2.614, 8.031], [5.545, 5.747, 6.535], [4.513, 7.304, 9.587], [4.013, 0.08, 5.955], [3.448, 1.438, 11.45], [5.844, 4.425, 10.718], [1.893, 5.44, 11.09], [9.98, 6.447, 5.153], [8.65, 9.602, 14.937], [4.756, 4.007, 8.302], [5.958, 8.935, 13.01], [0.583, 4.335, 8.642], [8.589, 1.545, 10.276], [3.345, 7.762, 10.617], [0.914, 9.46, 8.892], [7.845, 2.907, 6.416], [2.869, 1.832, 12.912], [2.176, 10.339, 9.452], [8.814, 4.104, 5.894], [8.344, 1.584, 5.58], [6.611, 7.559, 8.212], [1.002, 4.284, 5.499], [5.262, 9.753, 6.571], [1.362, 9.98, 6.378], [8.335, 0.04, 6.103], [10.143, 5.045, 5.993], [8.334, 1.611, 11.867], [5.351, 8.254, 5.947], [0.708, 4.905, 14.023], [9.67, 1.236, 12.663], [2.798, 0.661, 8.206], [1.621, 5.232, 12.654], [6.047, 9.982, 11.782], [4.722, 0.43, 11.825], [9.176, 7.733, 5.791], [5.084, 4.227, 6.733], [10.095, 8.07, 7.088], [2.203, 3.553, 6.325], [0.196, 9.522, 7.444], [6.27, 3.27, 6.165], [4.989, 9.603, 8.158], [4.539, 8.248, 13.439], [9.394, 0.018, 7.358], [7.417, 0.274, 12.168], [4.512, 3.968, 9.929], [2.123, 1.965, 6.02], [8.52, 6.537, 13.262], [3.65, 9.448, 14.124], [0.397, 3.327, 14.018], [6.756, 10.362, 6.442], [8.835, 9.25, 5.174], [3.903, 7.655, 12.106], [6.241, 9.199, 10.387], [10.26, 2.956, 8.815], [2.582, 0.539, 6.607], [6.294, 7.138, 6.664], [3.146, 9.276, 10.146], [7.734, 7.048, 5.984], [7.419, 6.906, 14.398], [8.344, 4.168, 10.093], [7.324, 4.335, 11.344], [7.701, 5.61, 12.193], [3.307, 4.858, 10.537], [2.089, 0.895, 10.686], [10.331, 5.324, 7.596], [4.147, 2.466, 10.428], [0.728, 4.855, 10.144], [8.763, 2.82, 9.317], [7.52, 2.955, 12.234], [3.7, 4.014, 5.916], [5.592, 8.431, 9.118], [5.567, 7.581, 19.79], [2.052, 7.387, 21.902], [5.549, 0.704, 23.43], [0.301, 1.017, 21.603], [5.548, 3.511, 23.368], [2.318, 4.555, 18.551], [9.052, 2.137, 21.897], [3.734, 8.366, 16.024], [0.356, 2.176, 17.812], [2.049, 0.704, 23.425], [3.808, 3.306, 19.28], [9.09, 1.797, 15.679], [5.553, 8.764, 23.376], [5.552, 7.388, 21.906], [1.816, 7.874, 15.814], [2.036, 10.195, 19.334], [3.802, 10.053, 23.001], [2.083, 7.697, 19.838], [0.303, 10.055, 22.999], [3.885, 7.228, 17.715], [3.801, 1.018, 21.61], [9.052, 5.952, 23.427], [5.547, 5.95, 23.43], [7.305, 8.796, 21.425], [2.121, 1.001, 17.65], [0.301, 6.27, 21.608], [10.611, 8.872, 15.864], [7.159, 7.62, 17.702], [2.05, 5.951, 23.423], [3.801, 6.271, 21.607], [2.048, 3.511, 23.362], [7.301, 6.272, 21.614], [5.295, 4.622, 19.129], [3.795, 3.541, 21.412], [0.299, 4.8, 22.992], [9.196, 7.46, 16.2], [0.301, 8.791, 21.422], [7.675, 10.121, 17.484], [0.518, 3.578, 19.211], [3.797, 4.801, 22.994], [5.55, 2.136, 21.901], [5.481, 10.008, 19.073], [3.851, 1.982, 17.793], [7.302, 10.054, 23.006], [5.549, 2.258, 19.856], [2.05, 2.136, 21.894], [9.058, 1.06, 18.08], [2.054, 8.762, 23.371], [9.05, 3.512, 23.366], [0.296, 3.542, 21.409], [9.045, 6.558, 17.998], [7.238, 9.061, 19.253], [0.421, 8.994, 19.349], [9.069, 2.597, 19.663], [7.299, 3.545, 21.415], [7.301, 1.022, 21.616], [9.053, 8.763, 23.379], [5.451, 5.07, 16.229], [10.671, 10.192, 17.376], [7.299, 4.802, 22.998], [7.096, 3.452, 19.277], [3.722, 8.838, 19.237], [8.995, 7.614, 19.719], [9.056, 0.705, 23.427], [7.338, 8.383, 15.721], [2.041, 2.307, 19.785], [2.16, 1.214, 15.578], [7.624, 5.173, 18.394], [0.532, 9.92, 14.142], [3.81, 8.794, 21.42], [7.964, 3.766, 15.18], [9.052, 7.39, 21.907], [5.402, 1.47, 15.48], [9.33, 9.696, 13.121], [10.38, 5.07, 18.039], [5.693, 6.285, 18.26], [0.959, 1.505, 13.894], [8.52, 2.794, 15.43], [4.637, 7.174, 14.618], [5.283, 4.73, 15.123], [3.381, 9.871, 17.33], [9.065, 7.872, 12.54], [5.11, 4.328, 14.061], [1.946, 7.0, 10.624], [5.736, 0.67, 17.227], [7.31, 2.138, 17.787], [1.44, 5.276, 15.418], [9.11, 10.23, 19.572], [3.89, 0.947, 14.532], [5.6, 9.288, 16.114], [1.641, 6.03, 17.222], [9.804, 5.72, 13.844], [0.417, 7.619, 17.902]]}, "run_times": ["melt and quench of 2 cells with the learned potential PET-MAD, 64 runs (165 atoms): 2,082 to 5,912 s each on 4 vCPUs (AMD EPYC, Intel Xeon).", "r²SCAN relaxation, 128 runs (165 atoms): 123 to 1,053 s each on 16 vCPUs (AMD EPYC, Intel Xeon).", "HSE06 single point, 4 runs (165 atoms): 531 to 640 s each on 16 vCPUs (AMD EPYC, Intel Xeon)."]}